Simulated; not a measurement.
{"formula": "YGeSi", "space_group": "Cmcm", "property": "electric field gradients and quadrupole couplings", "method": {"name": "r²SCAN", "program": "dft", "known_error": "In our tests on 74 crystals, 83 quadrupole couplings of various elements lay typically 10% from the measured ones, and within 25% four times in five, though small ones can be far off."}, "notes": ["The gradients are for atoms at rest. Vzz is the tensor's principal value of largest size. A coupling is the size of eQVzz/h, for the isotope's tabulated quadrupole moment Q (Stone, IAEA, INDC(NDS)-0833, 2021)."], "caution": "Some of these results are doubtful; see the notes after them.", "structure": {"cell": {"a": 3.943, "b": 16.675, "c": 3.814}, "sites": [["Y", "4c", 0, 0.1053, 0.25], ["Ge", "4c", 0, 0.7453, 0.25], ["Si", "4c", 0, 0.4584, 0.25]], "relaxed_in": "r²SCAN", "starting_structure": "a calculated one from the Alexandria database"}, "values": {"sites": {"Y": {"Vzz_1e21_V_per_m2": -1.68, "asymmetry": 0.42}, "Ge": {"Vzz_1e21_V_per_m2": -16.5, "asymmetry": 0.09, "Vzz_axis": "along b", "isotope": "73Ge", "quadrupole_coupling_size_MHz": 78.3, "highest_NQR_line_MHz": 13.0}, "Si": {"Vzz_1e21_V_per_m2": -1.92, "asymmetry": 0.38}}}, "ground_state": {"method": "r²SCAN", "program": "dft", "energy_above_hull_meV_per_atom": 68, "magnetic_order": "none"}, "notes_on_the_results": {"notes": ["By Löwdin's projections, Ge's p orbital along the axis of Vzz holds 1.15 electrons, and the two across it 0.79 each on average. These counts move charge from anions to cations, so they compare only between sites with like neighbours, and to about 0.03 electron. In our tests such counts followed large changes of a gradient, but not always those of about 10%.", "At Y and Si, a coarser mesh of k-points may change the gradient by up to a quarter, or by 0.04 × 10²¹ V/m² where it is small."]}, "run_times": {"this_property": ["r²SCAN single point with electric field gradients (6 atoms, 3,264 k-points): 18 s on 16 vCPUs (AMD EPYC).", "r²SCAN single point with electric field gradients (6 atoms, 1,408 k-points): 16 s on 4 vCPUs (Intel Xeon).", "r²SCAN single point (6 atoms, 720 k-points): 17 s on 4 vCPUs (AMD EPYC).", "Together these used 7.0 vCPU-minutes."]}}